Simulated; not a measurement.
{"material": "HfO2 with La on 6.25% of the cation sites, Gd on 6.25% of the cation sites and compensating vacancies on 3.12% of the O sites, stress-free", "series": ["HfO2 with 2 La on cation sites, 2 X on cation sites and 2 anion vacancies, in a cell of 32 formula units, stress-free: the element X changes", "Fluorite oxides with 2 La on cation sites, 2 Gd on cation sites and 2 anion vacancies, in a cell of 32 formula units, stress-free: the host changes", "HfO2 with n La on cation sites, n Gd on cation sites and n anion vacancies, in a cell of 32 formula units, stress-free: the number n changes", "HfO2 with 2 X on cation sites, 2 Gd on cation sites and 2 anion vacancies, in a cell of 32 formula units, stress-free: the element X changes"], "method": "Plane-wave PAW DFT in our DFT code, with static nuclei, in a neutral periodic cell of 32 formula units, Hf28La2Gd2O62. Structures were searched with the learned potential PET-MAD, which also proposed the steps, and relaxed on r²SCAN+rVV10's forces at the k-point (¼, ¼, ¼). Values in r²SCAN, PBEsol and LDA are each relaxed again in that functional, on its own lattice, and HSE06's are single points on the r²SCAN+rVV10 structures. Energies, gaps and charges are taken on four k-points that include Γ, after a search for lower electronic states, which also tries spin in the main method, and in the others if the gap is narrow. A gap is between the last filled and the first empty level there, a defect's included. The smooth cutoff is centred at 570 eV, or 510 eV in HSE06. The cell's edges are free and its angles held. The polar phase's long axis is a, its polar and spacer layers alternate along b, and its polar axis is c. Space groups are those of the pure oxides. The starting state was tested for a plateau by relaxing its atoms further, towards 0.001 eV/Å, and then its cell if they moved, and any fall of over 0.5 meV per formula unit was kept. The reversed states and any minimum on a route weren't tested so. The cations are in one fixed quasi-random arrangement. The 4f shell of Gd is held in the core. Coordinations are Hoppe's effective ones, with their weighted bond lengths. The dopants' and vacancies' sites aren't searched again in the reversed state, so it can differ in energy. Uniform reversal is a climbing elastic band on which the rows of anions along c are held in step, as is the ions' net shift along a and b. The atoms are otherwise free. A barrier is its top over the starting state. That top wasn't tested for a second unstable direction, so a lower way may lie beside it. The polarisation is half the charge that a reversal moves along c, by Berry phases. Those phases, and the images' and the reversed state's energies, are at (¼, ¼, ¼). The steepest slope is the field along c at which the band's own path would run downhill throughout. Nothing is relaxed in a field, so it only estimates the intrinsic coercive field. Real films switch by nuclei and moving walls, at lower fields. The free path holds no atoms, and its barrier depends on the cell's size. It was searched with PET-MAD, on which its way between the saddles rests. The other methods have only the saddle that is highest in the main one.", "known_errors": ["The checks against measurements give mean differences, for r²SCAN+rVV10 unless another method is named. Our marks were set beforehand. A value's is in brackets, and changes between compositions or stresses have to be within 50% of their size, with 80% going the right way.", "The polarisation by the tetragonal route, against spontaneous ones inferred from Y-doped HfO2 films: 12% off on 3 values (mark 20%). This met our marks.", "That polarisation, against √3 times the remanent one of (111) HfO2 films with Ce, Y or Zr: 2.1 times as large on 5 values (mark 20%); the changes are 46% off; 2 of 2 go the right way. This missed our marks. A remanent value counts only the part of a film that is polar and switches.", "The steepest slope of a uniform reversal's energy against its polarisation, on the route where it's least, against the coercive fields along c of (111) HfO2 films with Ce, Y or Zr: 7.7 times as large on 5 values (mark 50%). This missed our marks. Films switch by nuclei and moving walls.", "Barriers have no measured values. Other dopants weren't checked, nor the effects of vacancies or strain.", "VASP's r²SCAN+rVV10 differs by 4% on 22 barriers (of 74 meV per formula unit on average).", "In undoped crystals, on 24 barriers (of 106 meV per formula unit on average), the differences from the RPA are 5% for r²SCAN+rVV10, 7% for r²SCAN, 5% for PBEsol, 9% for LDA and 12% for HSE06.", "The free path is searched twice, the second time harder, and the lower sound one is kept. ", "Our DFT code warns that the Berry phases' mesh is coarse, but 2×2×4 k-points changed 15 polarisations by 0.3% at most.", "Another quasi-random arrangement of the dopants changed 48 uniform barriers by 11% on average, and 37 meV per formula unit at most."], "doubts": ["Some of these results are doubtful; see the notes after them."], "starting_state": {"r²SCAN+rVV10": {"a_b_c_A": [5.243, 5.092, 5.135], "volume_per_cation_site_A3": 34.27, "by_element": {"La": {"coordination": 6.8, "bond_A": 2.408, "bader_charge_e": 2.14}, "Hf": {"coordination": 6.5, "bond_A": 2.126, "bader_charge_e": 2.72}, "Gd": {"coordination": 7.0, "bond_A": 2.321, "bader_charge_e": 2.21}, "O": {"coordination": 3.3, "bond_A": 2.139, "bader_charge_e": -1.37}}, "mean_anion_shifts_from_fluorite_A": {"tetragonal_along_a": 0.299, "polar_along_c": 0.226, "antipolar_along_c": 0.221}}, "gap_eV": {"r²SCAN+rVV10": 4.34, "HSE06": 5.44}}, "uniform_reversal": {"by the tetragonal structure": {"motion": "The threefold oxygens go back through their fluorite sites, and the same layers end polar.", "barrier_meV_per_formula_unit": {"r²SCAN+rVV10": 28.1, "r²SCAN": 31.5, "PBEsol": 25.1, "LDA": 17.7, "HSE06": 27.4}, "polarisation_uC_per_cm2": {"r²SCAN+rVV10": 37.1, "r²SCAN": 36.3, "PBEsol": 36.9, "LDA": 37.2}, "steepest_slope_as_a_field_there_and_back_MV_per_cm": {"r²SCAN+rVV10": [9.2, 8.8], "r²SCAN": [10.0, 9.7], "PBEsol": [8.9, 8.2], "LDA": [7.2, 6.7]}, "reversed_state's_energy_meV_per_formula_unit": {"r²SCAN+rVV10": 4.3, "r²SCAN": 5.4, "PBEsol": 4.0, "LDA": 1.2}, "r²SCAN+rVV10": {"band": "It began as a straight one by the undistorted tetragonal structure, since a band by way of the relaxed tetragonal minimum was higher.", "anions'_mean_travel_against_the_cations_A": 0.413, "effective_charge_of_an_anion_over_that_travel_e": -1.98, "images": {"charge_switched_uC_per_cm2": [0.0, 4.5, 9.9, 16.3, 23.9, 31.2, 38.8, 46.1, 54.9, 59.9, 64.9, 69.4, 74.3], "energy_meV_per_formula_unit": [0.0, 3.7, 14.0, 22.4, 27.1, 27.9, 26.6, 24.7, 25.4, 23.7, 16.1, 8.0, 4.3], "largest_force_left_eV_per_A": 0.08}}, "top": {"r²SCAN+rVV10": {"a_b_c_A": [5.206, 5.108, 5.117], "volume_per_cation_site_A3": 34.02, "by_element": {"La": {"coordination": 7.0, "bond_A": 2.409, "bader_charge_e": 2.14}, "Hf": {"coordination": 6.5, "bond_A": 2.134, "bader_charge_e": 2.73}, "Gd": {"coordination": 7.1, "bond_A": 2.323, "bader_charge_e": 2.2}, "O": {"coordination": 3.3, "bond_A": 2.149, "bader_charge_e": -1.37}}, "mean_anion_shifts_from_fluorite_A": {"tetragonal_along_a": 0.222, "polar_along_c": 0.047, "antipolar_along_c": 0.047}}, "gap_eV": {"r²SCAN+rVV10": 4.39, "HSE06": 5.51}}}, "with the layers changing roles": {"motion": "The spacer layers turn polar as the polar ones turn into spacers. Halfway is the Pbcn structure, or the tetragonal one where the antipolar shift vanishes.", "barrier_meV_per_formula_unit": {"r²SCAN+rVV10": 64.5, "r²SCAN": 61.6, "PBEsol": 57.7, "LDA": 60.0, "HSE06": 59.8}, "polarisation_uC_per_cm2": {"r²SCAN+rVV10": 44.0, "r²SCAN": 42.5, "PBEsol": 43.6, "LDA": 45.1}, "steepest_slope_as_a_field_there_and_back_MV_per_cm": {"r²SCAN+rVV10": [13.1, 8.1], "r²SCAN": [13.6, 8.6], "PBEsol": [12.9, 7.1], "LDA": [11.8, 6.2]}, "reversed_state's_energy_meV_per_formula_unit": {"r²SCAN+rVV10": 40.6, "r²SCAN": 38.0, "PBEsol": 38.8, "LDA": 44.8}, "antipolar_shift_near_halfway_A": {"r²SCAN+rVV10": 0.01, "r²SCAN": 0.01, "PBEsol": 0.01, "LDA": 0.01}, "r²SCAN+rVV10": {"anions'_mean_travel_against_the_cations_A": 0.496, "effective_charge_of_an_anion_over_that_travel_e": -1.96, "images": {"charge_switched_uC_per_cm2": [0.0, 4.3, 8.1, 12.4, 18.2, 25.2, 32.8, 41.4, 50.2, 57.2, 63.4, 68.0, 74.7, 79.9, 84.1, 88.0], "energy_meV_per_formula_unit": [0.0, 4.1, 14.2, 24.1, 31.6, 35.9, 38.7, 38.9, 43.7, 54.1, 62.0, 64.5, 58.9, 49.9, 43.7, 40.6], "largest_force_left_eV_per_A": 0.05}}, "top": {"r²SCAN+rVV10": {"a_b_c_A": [5.233, 5.114, 5.133], "volume_per_cation_site_A3": 34.34, "by_element": {"La": {"coordination": 7.1, "bond_A": 2.404, "bader_charge_e": 2.14}, "Hf": {"coordination": 6.3, "bond_A": 2.123, "bader_charge_e": 2.72}, "Gd": {"coordination": 6.7, "bond_A": 2.303, "bader_charge_e": 2.21}, "O": {"coordination": 3.2, "bond_A": 2.138, "bader_charge_e": -1.37}}, "mean_anion_shifts_from_fluorite_A": {"tetragonal_along_a": 0.261, "polar_along_c": -0.145, "antipolar_along_c": 0.125}}, "gap_eV": {"r²SCAN+rVV10": 4.47, "HSE06": 5.55}}}, "across the cation planes": {"motion": "The threefold oxygens go on through a plane of cations, by the Pbcm structure. That moves charge the opposite way to the other two routes.", "barrier_meV_per_formula_unit": {"r²SCAN+rVV10": 162.7, "r²SCAN": 171.3, "PBEsol": 161.8, "LDA": 162.5, "HSE06": 186.6}, "polarisation_uC_per_cm2": {"r²SCAN+rVV10": 71.2, "r²SCAN": 71.6, "PBEsol": 71.4, "LDA": 72.7}, "steepest_slope_as_a_field_there_and_back_MV_per_cm": {"r²SCAN+rVV10": [27.4, 16.7], "r²SCAN": [28.5, 17.8], "PBEsol": [26.4, 17.2], "LDA": [27.1, 17.0]}, "reversed_state's_energy_meV_per_formula_unit": {"r²SCAN+rVV10": -0.7, "r²SCAN": -2.3, "PBEsol": -1.3, "LDA": 0.6}, "r²SCAN+rVV10": {"anions'_mean_travel_against_the_cations_A": 0.78, "effective_charge_of_an_anion_over_that_travel_e": -2.01, "images": {"charge_switched_uC_per_cm2": [0.0, 6.9, 14.9, 23.3, 34.1, 49.7, 68.9, 85.2, 100.3, 114.1, 125.6, 134.7, 142.3], "energy_meV_per_formula_unit": [0.0, 11.5, 48.5, 92.7, 126.3, 149.3, 162.3, 152.3, 119.9, 76.6, 39.1, 8.2, -0.7], "largest_force_left_eV_per_A": 0.07}}, "top": {"r²SCAN+rVV10": {"a_b_c_A": [5.301, 5.025, 5.066], "volume_per_cation_site_A3": 33.73, "by_element": {"La": {"coordination": 6.5, "bond_A": 2.416, "bader_charge_e": 2.13}, "Hf": {"coordination": 6.1, "bond_A": 2.113, "bader_charge_e": 2.7}, "Gd": {"coordination": 7.2, "bond_A": 2.339, "bader_charge_e": 2.2}, "O": {"coordination": 3.0, "bond_A": 2.118, "bader_charge_e": -1.36}}, "mean_anion_shifts_from_fluorite_A": {"tetragonal_along_a": 0.351, "polar_along_c": 0.597, "antipolar_along_c": 0.606}}, "gap_eV": {"r²SCAN+rVV10": 4.0, "HSE06": 5.08}}}}, "easiest_uniform_route": {"r²SCAN+rVV10": "by the tetragonal structure", "r²SCAN": "by the tetragonal structure", "PBEsol": "by the tetragonal structure", "LDA": "by the tetragonal structure", "HSE06": "by the tetragonal structure"}, "lowest_free_path_found": {"search": "PET-MAD relaxed 14 paths, towards 3 reversed states. The one that was kept, by its r²SCAN+rVV10 top, began as the route by the tetragonal structure, taken as a moving front. It has 3 high summits in PET-MAD, of which r²SCAN+rVV10 refined 1.", "barrier_meV_per_formula_unit": {"r²SCAN+rVV10": 14.4, "r²SCAN": 15.9, "PBEsol": 14.0, "LDA": 10.1, "HSE06": 15.0}, "r²SCAN+rVV10": {"barrier_eV_per_cell": 0.46, "barrier_over_the_lowest_uniform_one": 0.51, "rows_of_oxygen_at_the_top": {"under a fifth of the way": 0, "on their way": 4, "over four fifths of the way": 4}}, "top": {"r²SCAN+rVV10": {"a_b_c_A": [5.229, 5.104, 5.119], "volume_per_cation_site_A3": 34.15, "by_element": {"La": {"coordination": 6.8, "bond_A": 2.414, "bader_charge_e": 2.14}, "Hf": {"coordination": 6.5, "bond_A": 2.127, "bader_charge_e": 2.73}, "Gd": {"coordination": 7.3, "bond_A": 2.334, "bader_charge_e": 2.2}, "O": {"coordination": 3.3, "bond_A": 2.143, "bader_charge_e": -1.37}}, "mean_anion_shifts_from_fluorite_A": {"tetragonal_along_a": 0.25, "polar_along_c": -0.12, "antipolar_along_c": -0.107}}, "gap_eV": {"r²SCAN+rVV10": 4.37, "HSE06": 5.48}}}, "changes": {"from": "HfO2, stress-free", "the barrier to uniform reversal by the tetragonal structure, in meV per formula unit": {"r²SCAN+rVV10": -57.5, "r²SCAN": -53.1, "PBEsol": -54.7, "LDA": -61.2, "HSE06": -52.8, "methods_agree_on_the_sign": "yes"}, "the barrier to uniform reversal with the layers changing roles, in meV per formula unit": "Not compared, as the two cases' bands pass by different structures halfway.", "the barrier to uniform reversal across the cation planes, in meV per formula unit": {"r²SCAN+rVV10": -5.0, "r²SCAN": -10.7, "PBEsol": -8.7, "LDA": -3.7, "HSE06": -13.5, "methods_agree_on_the_sign": "yes"}, "the barrier on the lowest free path found, in meV per formula unit": {"methods_agree_on_the_sign": "yes", "note": "The two paths lead to different reversed states, by different routes, which the methods can rank differently."}, "the polarisation that reverses by the tetragonal structure, in μC/cm²": {"r²SCAN+rVV10": -16.8, "r²SCAN": -15.9, "PBEsol": -17.5, "LDA": -19.7, "methods_agree_on_the_sign": "yes"}, "the polarisation that reverses across the cation planes, in μC/cm²": {"r²SCAN+rVV10": 3.0, "r²SCAN": 2.3, "PBEsol": 3.7, "LDA": 5.3, "methods_agree_on_the_sign": "yes"}}, "r²SCAN+rVV10_structure_at_the_top_by_the_tetragonal_structure": {"cell_A": [[10.412, 0.0, 0.0], [0.0, 10.216, 0.0], [0.0, 0.0, 10.234]], "fractional_positions": {"La": "0.0188 0.9878 0.0242; 0.4911 0.4948 0.5123", "Hf": "0.0052 0.9992 0.5094; 0.9891 0.2504 0.2525; 0.0039 0.2404 0.7684; 0.0014 0.5052 0.0052; 0.0046 0.5001 0.5169; 0.9689 0.7250 0.2641; 0.9966 0.7477 0.7599; 0.2546 0.0299 0.2811; 0.2502 0.0016 0.7625; 0.2650 0.2504 0.0110; 0.2371 0.2517 0.5276; 0.2417 0.5055 0.7598; 0.2522 0.7465 0.0053; 0.2397 0.7508 0.5222; 0.5147 0.0100 0.0013; 0.5100 0.0046 0.5135; 0.5103 0.2385 0.2469; 0.4970 0.2470 0.7623; 0.5044 0.5117 0.0114; 0.5118 0.7554 0.2715; 0.7486 0.0025 0.2611; 0.7568 0.0008 0.7545; 0.7614 0.2471 0.0005; 0.7630 0.2513 0.5150; 0.7352 0.4993 0.2541; 0.7474 0.4991 0.7610; 0.7482 0.7473 0.0007; 0.7510 0.7469 0.5171", "Gd": "0.2382 0.5263 0.2515; 0.4951 0.7541 0.7627", "O": "0.1467 0.1529 0.1494; 0.1033 0.1471 0.3935; 0.1443 0.1171 0.6400; 0.1234 0.1332 0.8827; 0.0773 0.3987 0.1528; 0.1822 0.4099 0.4247; 0.0964 0.3712 0.6487; 0.1598 0.3829 0.9037; 0.1105 0.6587 0.1243; 0.0946 0.6481 0.3952; 0.1315 0.6211 0.6370; 0.1048 0.6239 0.8803; 0.2058 0.8916 0.1496; 0.1692 0.9131 0.4207; 0.0954 0.8731 0.6456; 0.1524 0.8654 0.8789; 0.3972 0.1045 0.1400; 0.3634 0.1943 0.3858; 0.3981 0.1221 0.6356; 0.3637 0.1182 0.8863; 0.3481 0.3600 0.1583; 0.3460 0.3624 0.6582; 0.4164 0.3586 0.9092; 0.3923 0.6550 0.1303; 0.3582 0.6657 0.3854; 0.3642 0.6252 0.6418; 0.3515 0.6056 0.8941; 0.4128 0.9200 0.3582; 0.3492 0.8816 0.6352; 0.3927 0.8714 0.9278; 0.6433 0.1377 0.1296; 0.6043 0.1088 0.3729; 0.6509 0.1221 0.6278; 0.6147 0.1361 0.8807; 0.5834 0.3998 0.1561; 0.6468 0.3566 0.3865; 0.6103 0.3683 0.6592; 0.6614 0.3913 0.9094; 0.6394 0.6383 0.1389; 0.6110 0.6238 0.3798; 0.6465 0.6237 0.6390; 0.6111 0.6292 0.8953; 0.5895 0.8883 0.1372; 0.6609 0.8629 0.3781; 0.6098 0.8763 0.6214; 0.6482 0.8889 0.8861; 0.8849 0.1186 0.1460; 0.8511 0.1178 0.3920; 0.9012 0.1303 0.6361; 0.8600 0.1215 0.8791; 0.8307 0.3550 0.1519; 0.9132 0.3665 0.3985; 0.8526 0.3820 0.6387; 0.9081 0.3636 0.8957; 0.8757 0.6013 0.1370; 0.8504 0.6174 0.3859; 0.8908 0.6296 0.6350; 0.8560 0.6149 0.8895; 0.8477 0.8547 0.1449; 0.9123 0.8735 0.3838; 0.8532 0.8809 0.6289; 0.8862 0.8596 0.8799"}}, "notes_on_the_results": {"doubts": ["On the route by the tetragonal structure, in r²SCAN+rVV10, r²SCAN, PBEsol and LDA, an atom ends on another site than its own, as when it fills a vacancy. That hop is part of the route's energies and of the charge that it moves.", "On the route with the layers changing roles, in r²SCAN+rVV10, r²SCAN, PBEsol and LDA, an atom ends on another site than its own, as when it fills a vacancy. That hop is part of the route's energies and of the charge that it moves."]}, "run_times": ["tighter r²SCAN+rVV10 relaxations of the phases in our DFT code, 12 runs (94 atoms): 55 to 250 s each on 8 vCPUs (AMD EPYC, Intel Xeon).", "one route's r²SCAN+rVV10 relaxations and elastic bands in our DFT code, with starts and steps from PET-MAD, 4 runs (94 atoms): 1,637 to 3,706 s each on 8 vCPUs (AMD EPYC, Intel Xeon).", "a search for paths with PET-MAD, and its r²SCAN+rVV10 saddles in our DFT code, 2 runs (94 atoms): 880 to 1,050 s each on 16 vCPUs (AMD EPYC).", "r²SCAN+rVV10 single points in our DFT code, with a search for lower electronic states and Bader charges (94 atoms): 2,991 s on 8 vCPUs (Intel Xeon).", "the phases, bands and saddle relaxed again in r²SCAN, in our DFT code, with steps from PET-MAD (94 atoms): 2,312 s on 8 vCPUs (AMD EPYC).", "tighter r²SCAN relaxations of the phases in our DFT code (94 atoms): 195 s on 8 vCPUs (AMD EPYC).", "r²SCAN single points in our DFT code, with a search for lower electronic states (94 atoms): 755 s on 8 vCPUs (AMD EPYC).", "the phases, bands and saddle relaxed again in PBEsol, in our DFT code, with steps from PET-MAD (94 atoms): 2,175 s on 8 vCPUs (AMD EPYC).", "tighter PBEsol relaxations of the phases in our DFT code (94 atoms): 235 s on 8 vCPUs (AMD EPYC).", "PBEsol single points in our DFT code, with a search for lower electronic states (94 atoms): 524 s on 8 vCPUs (Intel Xeon).", "the phases, bands and saddle relaxed again in LDA, in our DFT code, with steps from PET-MAD (94 atoms): 1,621 s on 8 vCPUs (Intel Xeon).", "tighter LDA relaxations of the phases in our DFT code (94 atoms): 235 s on 8 vCPUs (Intel Xeon).", "LDA single points in our DFT code, with a search for lower electronic states (94 atoms): 695 s on 8 vCPUs (Intel Xeon).", "HSE06 single points in our DFT code, with a search for lower electronic states (94 atoms): 9,193 s on 16 vCPUs (Intel Xeon).", "r²SCAN+rVV10 single points in our DFT code, with a search for lower electronic states and Berry phases (94 atoms): 2,567 s on 8 vCPUs (AMD EPYC).", "r²SCAN single points in our DFT code, with a search for lower electronic states and Berry phases (94 atoms): 2,783 s on 8 vCPUs (AMD EPYC).", "PBEsol single points in our DFT code, with a search for lower electronic states and Berry phases (94 atoms): 4,129 s on 8 vCPUs (Intel Xeon).", "LDA single points in our DFT code, with a search for lower electronic states and Berry phases (94 atoms): 2,365 s on 8 vCPUs (Intel Xeon).", "r²SCAN+rVV10 single points in our DFT code, with a search for lower electronic states, 2 runs (94 atoms): 319 to 324 s each on 8 vCPUs (AMD EPYC)."]}